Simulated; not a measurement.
{"formula": "SnGe3O8", "space_group": "Immm", "property": "core-level shift in X-ray photoemission", "of": {"line": "Ge 3d", "reference": "germanium, in space group 227"}, "method": {"name": "r²SCAN without spin–orbit coupling, with a core electron taken out of one atom in a supercell of 48 atoms, and the valence electrons relaxed (ΔSCF). Our own script subtracts the reference crystal's result", "program": "VASP 6.6.1, with our DFT code and pydefect 0.10.1 for a charged supercell's images", "known_error": "In our tests on 16 lines of oxides with a gap, 11 shifts were 0.4 to 1.5 eV above the measured ones, by 1.1 on average, and the others, which were Ti's and those of the narrow-gap Bi₂O₂Se, were up to 0.8 below them."}, "notes": ["The hole leaves the supercell charged. The screening part includes a correction of +0.65 eV for its periodic images, with the electrons' permittivity of 4.0 to 4.3 that our DFT code gives in r²SCAN.", "Where Ge is bonded to oxygen or fluorine, as here, its line is less sure than usual. In our tests on oxides, a second code's shifts differed from VASP's by 0.3 to 0.5 eV.", "Counted from the valence band's top, as the known error's measurements of such crystals are too, a shift tells as much of that top as of the atom's charge. Counted from the Fermi level, as most spectra are, the line would lie higher by up to that top's real distance from the conduction band. The top is r²SCAN's, whose error differs between kinds of state, so a small shift between two crystals with unlike tops may be the functional's.", "The reference is counted from its valence band's top, so the shift is higher than it would be from its Fermi level, by up to its gap. The reference's hole is corrected for its periodic images, and that is subtracted with it.", "The sites of Ge are numbered as the structure lists them, and a value without a site is the mean over its atoms.", "A positive shift is a higher binding energy than the reference's. The initial-state part is from the level's depth in the ground state, and the screening part is positive where the hole is screened less well than in the reference. Satellites, vibrations and surfaces are left out.", "The level's depth is from the crystal's own cell, and the screening part from two runs of the supercell with the same settings, with the hole and without. There the hole's atom is a species of its own, and the others may have softer PAW files.", "The reference was calculated at its measured structure.", "The remaining notes are on the crystal's structure and ground state.", "The gap of an oxide of Zn, Cd, In or tetravalent Sn in r²SCAN is often half the real one."], "values": {"binding_energy_from_the_valence_band_top_eV": 29.57, "binding_energy_shift_eV": 0.21, "initial_state_part_eV": -0.72, "screening_part_eV": 0.93, "binding_energy_from_the_valence_band_top_by_site_eV": {"Ge1": 29.63, "Ge2": 29.54}, "binding_energy_shift_by_site_eV": {"Ge1": 0.27, "Ge2": 0.18}, "initial_state_part_by_site_eV": {"Ge1": -0.65, "Ge2": -0.76}, "screening_part_by_site_eV": {"Ge1": 0.92, "Ge2": 0.94}, "counted_from": "the valence band's top", "reference_counted_from": "the valence band's top"}, "structure": {"cell": {"a": 5.914, "b": 6.322, "c": 6.424}, "sites": [["Sn", "2a", 0, 0, 0], ["Ge", "2b", 0, 0.5, 0.5], ["Ge", "4f", 0.2527, 0.5, 0], ["O", "4i", 0, 0, 0.3144], ["O", "4j", 0.5, 0, 0.3107], ["O", "8n", 0.2667, 0.1998, 0]], "relaxed_in": "r²SCAN", "starting_structure": "an ordered model of a disordered alloy, made by putting other elements into a structure from the Materials Project or the Crystallography Open Database and relaxing it with the learned potential PET-OMat"}, "ground_state": {"method": "r²SCAN", "program": "our DFT code", "energy_above_hull_meV_per_atom": 42, "magnetic_order": "none"}, "run_times": {"this_property": ["Our DFT code, r²SCAN DFPT permittivity and Born charges with their ground state (12 atoms, 192 k-points, further k-points of its own for the field's response): 22 s on 16 vCPUs (AMD EPYC).", "Our DFT code, r²SCAN DFPT permittivity and Born charges with their ground state (2 atoms, 9×9×9 k-mesh, further k-points of its own for the field's response): 6 s on 4 vCPUs (AMD EPYC).", "pydefect, image-charge correction, 2 runs: 1 to 3 s each on 4 vCPUs.", "Its runs, timed or not, include those on its reference."]}}